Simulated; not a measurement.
{"molecule": "Fe(OH)2", "what": "How dihydroxoiron ionises, takes up an electron and breaks into ions, in the gas", "formula": "H2FeO2", "ligands": {"OH": "hydroxo"}, "about": "Each species is calculated as one molecule in vacuum, in its lowest form found. Molecules are chosen to fill series, and some have never been made.", "series": ["The ions of M(OH)2, in the gas", "The ions of Fe(OH)X, in the gas", "The ions of FeX2, in the gas", "The ions of FeCp₂₋ₙ(OH)ₙ, in the gas", "Ions by the loss of OH from M(OH)2, in the gas", "Ions by the loss of OH from Fe(OH)X, in the gas", "Ions by the loss of X from Fe(OH)X, in the gas", "Ions by the loss of X from FeX2, in the gas"], "method": {"program": "PySCF 2.15.1, with density fitting. Our own code converges most of its orbitals, by direct minimisation, moves the atoms, and does some of its sums in a faster order.", "structures": "Relaxed in ωB97X-D3(BJ) and def2-TZVP (def2-SVP on C and H past 12 atoms), with core potentials beyond Kr, and with diffuse s and p functions for an anion. Differences of its forces gave the harmonic vibrations. Hirshfeld's charges and spins rest on spherical, spin-restricted Hartree–Fock atoms in their ground configurations, with fractional fillings.", "search": "A neutral's shapes, conformers and spins were searched with the learned potential OrbMol-v2, and then with DFT. Each ion was relaxed in its likely spins, first in def2-SVP, from the neutral's structure, from forms that the potential proposed and, with up to 8 atoms, from stretched and bent ones. It's the lowest form that any start reached, even if its bonds changed. Other isomers weren't searched for, and may lie lower.", "energies": "Differences of single points on those structures, with all electrons and scalar relativity (X2C), in x2c-TZVPPall with diffuse s, p and d functions (on H, x2c-TZVPall with a diffuse s). Each electronic state is the lowest found in ωB97X-D3(BJ), and the other methods start from it. Open shells are unrestricted, and so is a singlet where that was found to lower it. The main method is ωB97M-V, whose VV10 term is added after convergence, and B2GP-PLYP is a double hybrid. Each species has the spin that is lowest in ωB97M-V, unless all three other functionals put another lower. PBE0, and r²SCAN more so, tend to spread a hole or an extra electron too widely, which makes such ions too stable. An anion counts only if it holds its electron, in ωB97M-V and at its own structure, since the energy of one that doesn't depends on the basis.", "CCSD(T)": "On BHandHLYP's determinant of the same state, in x2c-QZVPPall with diffuse s to f functions (on H, x2c-TZVPPall with diffuse s and p). The empty orbitals are cut to the natural ones with fillings over about 10⁻⁴, and MP2 adds the rest. The valence is correlated, with the outer core of groups 1 to 12 and the filled d shell of groups 13 and 14. It isn't extrapolated to a complete basis.", "shared_terms": "Every method's value includes the same spin–orbit shift, from two-component X2C with Boettger's screening, in a split-valence basis, with 30% exact and 70% non-collinear Slater exchange, whose spin part is scaled where a transition metal's spin would otherwise change. In tests that scaling itself lowered a state by up to 0.14 eV (2% of an ionisation energy), and which states had it isn't recorded. The shift can also miss much of a degenerate level's lowering, which matters most in small radicals of heavy metals. Adiabatic values and thresholds are for 0 K, with the same unscaled zero-point energies. Vertical ones have none. An affinity is positive where the anion lies below the neutral.", "neutrals_whose_search_was_refined_in_PBE0-D3(BJ)_in_dft": ["OH"]}, "checks_against_measurements": ["On 24 measured vertical ionisation energies of transition metals' compounds (d⁰ and d¹⁰ halides and oxides, metallocenes and two carbonyls), ωB97M-V is off by a mean of 0.22 eV (2.3%), which passes the limit of 5% that was set beforehand, as do its trends. It had no case like this one, so this counts as unchecked.", "On 23 measured adiabatic ionisation energies of transition metals' compounds (small oxides, carbonyls, Cp compounds and three monofluorides), ωB97M-V is off by a mean of 0.22 eV (2.9%), which passes the limit of 5% that was set beforehand, as do its trends. It had no case like this one, so this counts as unchecked.", "On 36 measured adiabatic electron affinities of transition metals' compounds (mostly oxides and carbonyls, with only two halides), ωB97M-V is off by a mean of 0.20 eV (9.8%), which passes the limit of 12% that was set beforehand, as do its trends. It had no case like this one, so this counts as unchecked.", "On 14 measured vertical detachment energies (two thirds of them of metal halides' closed-shell anions), ωB97M-V is off by a mean of 0.13 eV (2.7%), but that is too few to judge. It gave no value for 1 more. Its mean signed error is -2.0%, and its largest is 0.22 eV. Its differences between related molecules are 17% off, and 5 of the 5 that are clearly not zero have the right sign. The other methods' mean errors are PBE0-D3(BJ) 11.1% on 14, r²SCAN-D4 15.0% on 14, B2GP-PLYP-D3(BJ) 5.4% on 14, CCSD(T) 1.2% on 14.", "On 16 measured thresholds of dissociative ionisation (of halomethanes, three hydrides and three carbonyls), ωB97M-V is off by a mean of 0.25 eV (2.1%), which passes the limit of 3% that was set beforehand, as do its trends. It had no case like this one, so this counts as unchecked.", "Vertical affinities and the other thresholds have no check of their own."], "check_of_the_search": "120 of these molecules, of up to 25 atoms, were drawn at random and calculated again from other starts, with twice the search. Of 63 main-group ones, 59 kept their ionisation energies and adiabatic affinity within 0.05 eV (about 0.5% of an ionisation energy), and in 1 a value changed by over 0.2 eV or only one search found the ion. Of 57 with a transition metal, 54 kept their ionisation energies and adiabatic affinity within 0.05 eV (about 0.5% of an ionisation energy), and in none a value changed by over 0.2 eV or only one search found the ion.", "check_in_a_second_code": "Psi4 1.11 repeated ωB97M-V's single points for 56 small molecules drawn at random, from its own first guess and with no search for the electronic state. Of 99 adiabatic ionisation energies and affinities, 88 agree within 0.02 eV (about 0.2% of an ionisation energy, or 1% of an affinity), and 9 differ by over 0.1 eV. In 8 of those Psi4's total energies are the higher, as they would be if it stopped in a higher state. The median difference is 0.3 meV. ", "doubts": ["Some of these results are doubtful; see the notes after them."], "ionisation": {"vertical_ionisation_energy": {"eV": {"ωB97M-V": 9.52, "PBE0-D3(BJ)": 9.25, "r²SCAN-D4": 8.9, "B2GP-PLYP-D3(BJ)": 9.48, "CCSD(T)": 9.31}, "agreement": "They agree on its sign, and span 0.62 eV (7% of ωB97M-V's).", "of_which_eV": {"spin–orbit": 0.0}}, "adiabatic_ionisation_energy": {"eV": {"ωB97M-V": 9.17, "PBE0-D3(BJ)": 8.97, "r²SCAN-D4": 8.63, "B2GP-PLYP-D3(BJ)": 9.16, "CCSD(T)": 8.97}, "agreement": "They agree on its sign, and span 0.54 eV (6% of ωB97M-V's).", "of_which_eV": {"zero-point": -0.01, "spin–orbit": 0.0}}, "the_ion's_relaxation_from_the_neutral's_structure_in_ωB97M-V_eV": -0.33, "the_orbital_that_is_emptied_in_ωB97M-V": {"percent_on": {"Fe 3d": 100}, "rms_radius_Å": 0.8, "without_that_electron_it_is_a": "sextet"}}, "attachment": {"vertical_electron_affinity": {"eV": {"ωB97M-V": 0.91, "PBE0-D3(BJ)": 0.8, "r²SCAN-D4": 1.0, "B2GP-PLYP-D3(BJ)": 0.65, "CCSD(T)": 0.87}, "agreement": "They agree on its sign, and span 0.35 eV (38% of ωB97M-V's).", "of_which_eV": {"spin–orbit": 0.0}}, "adiabatic_electron_affinity": {"eV": {"ωB97M-V": 1.07, "PBE0-D3(BJ)": 0.96, "r²SCAN-D4": 1.15, "B2GP-PLYP-D3(BJ)": 0.81, "CCSD(T)": 1.01}, "agreement": "They agree on its sign, and span 0.34 eV (32% of ωB97M-V's).", "of_which_eV": {"zero-point": 0.02, "spin–orbit": 0.0}}, "anion's_vertical_detachment_energy": {"eV": {"ωB97M-V": 1.21, "PBE0-D3(BJ)": 1.09, "r²SCAN-D4": 1.29, "B2GP-PLYP-D3(BJ)": 0.94, "CCSD(T)": 1.15}, "agreement": "They agree on its sign, and span 0.35 eV (29% of ωB97M-V's).", "of_which_eV": {"spin–orbit": 0.0}}, "the_ion's_relaxation_from_the_neutral's_structure_in_ωB97M-V_eV": -0.14, "the_extra_electron's_orbital_in_the_relaxed_anion_in_ωB97M-V": {"percent_on": {"Fe 4s": 55, "Fe 3d": 37, "beyond the free atoms' filled and partly filled shells": 6}, "rms_radius_Å": 1.9, "without_that_electron_it_is_a": "quintet"}}, "breaking": {"a_threshold_is": "The least energy that an electron has to bring, for two parts at rest in their lowest forms. An ion can appear later than that, since no barrier or rate of breaking is calculated, and attachment happens only at the molecule's resonances, which aren't calculated either. A negative threshold means that the step gives out energy. To break a bond into neutrals or an ion pair, an electron usually has to excite the molecule first, which can take several eV more than the energy given. Only the breaks that are listed were calculated, and another, such as one within a ligand or the loss of H2 or HX, may need less.", "breaks": [{"parts": [{"species": "Fe(OH)", "name": "hydroxoiron", "spins": {"Fe(OH)": "sextet", "Fe(OH)⁺": "quintet", "Fe(OH)⁻": "quintet"}, "in_ωB97M-V_eV": {"adiabatic ionisation energy": 7.44, "adiabatic electron affinity": 1.3}}, {"species": "OH", "name": "hydroxyl radical", "spins": {"OH": "doublet", "OH⁺": "triplet", "OH⁻": "singlet"}, "in_ωB97M-V_eV": {"adiabatic ionisation energy": 12.98, "adiabatic electron affinity": 1.7}}], "thresholds": [{"bond dissociation energy at 0 K": "Fe(OH)2 → Fe(OH) + OH", "eV": {"ωB97M-V": 4.67, "PBE0-D3(BJ)": 4.44, "r²SCAN-D4": 4.52, "B2GP-PLYP-D3(BJ)": 4.56, "CCSD(T)": 4.64}, "agreement": "They agree on its sign, and span 0.23 eV (5% of ωB97M-V's).", "of_which_eV": {"zero-point": -0.12, "spin–orbit": 0.0}}, {"dissociative ionisation": "e⁻ + Fe(OH)2 → Fe(OH)⁺ + OH + 2 e⁻", "eV": {"ωB97M-V": 12.1, "PBE0-D3(BJ)": 12.05, "r²SCAN-D4": 12.16, "B2GP-PLYP-D3(BJ)": 12.16, "CCSD(T)": 12.29}, "agreement": "They agree on its sign, and span 0.24 eV (2% of ωB97M-V's).", "of_which_eV": {"zero-point": -0.12, "spin–orbit": 0.0}, "dissociation_energy_of_Fe(OH)2⁺_into_these_in_ωB97M-V_eV": 2.93}, {"dissociative ionisation": "e⁻ + Fe(OH)2 → Fe(OH) + OH⁺ + 2 e⁻", "eV": {"ωB97M-V": 17.64, "PBE0-D3(BJ)": 17.4, "r²SCAN-D4": 17.51, "B2GP-PLYP-D3(BJ)": 17.48, "CCSD(T)": 17.57}, "agreement": "They agree on its sign, and span 0.24 eV (1% of ωB97M-V's).", "of_which_eV": {"zero-point": -0.16, "spin–orbit": 0.0}, "dissociation_energy_of_Fe(OH)2⁺_into_these_in_ωB97M-V_eV": 8.47}, {"dissociative attachment": "e⁻ + Fe(OH)2 → Fe(OH)⁻ + OH", "eV": {"ωB97M-V": 3.36, "PBE0-D3(BJ)": 3.35, "r²SCAN-D4": 3.33, "B2GP-PLYP-D3(BJ)": 3.46, "CCSD(T)": 3.43}, "agreement": "They agree on its sign, and span 0.13 eV (4% of ωB97M-V's).", "of_which_eV": {"zero-point": -0.13, "spin–orbit": 0.0}, "dissociation_energy_of_Fe(OH)2⁻_into_these_in_ωB97M-V_eV": 4.43}, {"dissociative attachment": "e⁻ + Fe(OH)2 → Fe(OH) + OH⁻", "eV": {"ωB97M-V": 2.96, "PBE0-D3(BJ)": 2.87, "r²SCAN-D4": 2.91, "B2GP-PLYP-D3(BJ)": 2.82, "CCSD(T)": 2.86}, "agreement": "They agree on its sign, and span 0.14 eV (5% of ωB97M-V's).", "of_which_eV": {"zero-point": -0.12, "spin–orbit": 0.0}, "dissociation_energy_of_Fe(OH)2⁻_into_these_in_ωB97M-V_eV": 4.03}, {"ion pair": "e⁻ + Fe(OH)2 → Fe(OH)⁺ + OH⁻ + e⁻", "eV": {"ωB97M-V": 10.4, "PBE0-D3(BJ)": 10.47, "r²SCAN-D4": 10.55, "B2GP-PLYP-D3(BJ)": 10.42, "CCSD(T)": 10.51}, "agreement": "They agree on its sign, and span 0.15 eV (1% of ωB97M-V's).", "of_which_eV": {"zero-point": -0.12, "spin–orbit": 0.0}}]}], "notes": ["In ωB97M-V the lowest dissociative ionisation here is e⁻ + Fe(OH)2 → Fe(OH)⁺ + OH + 2 e⁻, at 12.10 eV. It's the lowest in the other methods too.", "In ωB97M-V the lowest dissociative attachment here is e⁻ + Fe(OH)2 → Fe(OH) + OH⁻, at 2.96 eV. It's the lowest in the other methods too."]}, "structures": [{"species": "Fe(OH)2", "spin": "quintet", "⟨S²⟩_in_ωB97M-V": 6.01, "spins_relaxed": ["singlet", "triplet", "quintet"], "starts_relaxed": {"by the learned potential": 46, "by DFT": 16}, "in_ωB97X-D3(BJ)": {"parts": [{"part": "Fe", "count": 1, "Hirshfeld_charge_e": 0.55, "Hirshfeld_spin": 3.7}, {"part": "OH", "count": 2, "distances_Å": {"Fe–O": 1.791}, "Hirshfeld_charge_e": -0.28, "Hirshfeld_spin": 0.15}], "angles_degrees": {"O–Fe–O": [178]}, "zero_point_energy_eV": 0.665, "harmonic_wavenumbers_cm⁻¹": "135 141 162 467 490 635 760 3967 3969", "atoms_Å": "Fe 0.000 0.000 0.000; O -1.347 1.173 0.134; H -1.453 1.930 0.707; O 1.300 -1.226 -0.125; H 2.041 -1.284 -0.725"}}, {"species": "Fe(OH)2⁺", "spin": "sextet", "⟨S²⟩_in_ωB97M-V": 8.77, "spins_relaxed": ["doublet", "quartet", "sextet"], "starts_relaxed": {"by the learned potential": 44, "by DFT": 9}, "in_ωB97X-D3(BJ)": {"parts": [{"part": "Fe", "count": 1, "Hirshfeld_charge_e": 1.04, "Hirshfeld_spin": 4.12}, {"part": "OH", "count": 2, "distances_Å": {"Fe–O": 1.698}, "Hirshfeld_charge_e": -0.02, "Hirshfeld_spin": 0.44}], "angles_degrees": {"O–Fe–O": [151]}, "zero_point_energy_eV": 0.654, "harmonic_wavenumbers_cm⁻¹": "108 184 215 252 292 790 936 3878 3895", "atoms_Å": "Fe 0.000 0.000 0.000; O -0.962 1.227 0.674; H -1.449 1.935 1.107; O 1.432 -0.912 -0.049; H 2.265 -1.392 -0.017"}}, {"species": "Fe(OH)2⁻", "spin": "quartet", "⟨S²⟩_in_ωB97M-V": 3.94, "spins_relaxed": ["doublet", "quartet", "sextet"], "starts_relaxed": {"by the learned potential": 44, "by DFT": 9}, "in_ωB97X-D3(BJ)": {"parts": [{"part": "Fe", "count": 1, "Hirshfeld_charge_e": -0.17, "Hirshfeld_spin": 2.9}, {"part": "OH", "count": 2, "distances_Å": {"Fe–O": 1.856}, "Hirshfeld_charge_e": -0.42, "Hirshfeld_spin": 0.05}], "angles_degrees": {"O–Fe–O": [174]}, "zero_point_energy_eV": 0.647, "harmonic_wavenumbers_cm⁻¹": "112 149 150 514 556 579 630 3872 3874", "atoms_Å": "Fe 0.000 0.000 0.000; O -1.356 1.257 0.157; H -1.178 1.866 0.879; O 1.212 -1.389 -0.216; H 2.076 -1.053 -0.469"}}], "notes_on_the_results": {"doubts": ["In the reference determinant of CCSD(T), Fe(OH)2⁻ is a mixture of spins (⟨S²⟩ is 4.26, against 3.75 for a pure quartet), which makes CCSD(T) and B2GP-PLYP-D3(BJ) less sure.", "The methods disagree on the spin of Fe(OH): the quartet is lower in ωB97M-V, by up to 0.06 eV. The relaxed Fe(OH) is taken as the sextet in every method.", "In the reference determinant of CCSD(T), Fe(OH)2⁻ at the neutral's structure is a mixture of spins (⟨S²⟩ is 4.28, against 3.75 for a pure quartet), which makes CCSD(T) and B2GP-PLYP-D3(BJ) less sure."]}, "run_times": ["search over shapes, conformers and spins, with the learned potential OrbMol-v2, 2 runs (3 to 5 atoms): 10 to 22 s each on 4 vCPUs (AMD EPYC).", "ωB97X-D3(BJ) relaxations of a neutral species, with its vibrations, and its single points in four functionals and with spin–orbit coupling, and its ions at that structure, its Hartree–Fock orbitals and its dipole in small fields, in PySCF, 3 runs (2 to 5 atoms): 21 to 701 s each on 4 vCPUs (AMD EPYC).", "CCSD(T) in a quadruple-zeta basis, in PySCF, 9 runs (3 to 5 atoms): 56 to 401 s each on 8 vCPUs (AMD EPYC, Intel Xeon).", "search over the ions' shapes, conformers and spins, with the learned potential OrbMol-v2, 2 runs (3 to 5 atoms): 19 to 26 s each on 4 vCPUs (AMD EPYC).", "ωB97X-D3(BJ) relaxations of a cation, with its vibrations, and its single points in four functionals and with spin–orbit coupling, in PySCF, 3 runs (2 to 5 atoms): 16 to 472 s each on 4 vCPUs (AMD EPYC, Intel Xeon).", "ωB97X-D3(BJ) relaxations of an anion, with its vibrations, and its single points in four functionals and with spin–orbit coupling, in PySCF, 3 runs (2 to 5 atoms): 16 to 413 s each on 4 vCPUs (AMD EPYC, Intel Xeon).", "CCSD(T) in a quadruple-zeta basis, in PySCF, 3 runs (2 atoms): 8 s each on 4 vCPUs (AMD EPYC)."]}